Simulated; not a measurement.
{"material": "amorphous HfO₂ on GaAs", "family": "amorphous oxides melted in DFT on cubic channels", "design": {"channel": "GaAs", "host": "Hf", "guest": null, "share": 0.4, "nitrogen": 0}, "what": "band alignment of amorphous HfO₂ and GaAs(001), as the mean of 4 stacks", "method": "A stack is periodic, with two abrupt interfaces on GaAs(001), and has no native oxide, interlayer, hydrogen or fixed charge. Both of the channel's faces end in Ga. The insulator has just enough extra anions to take the electrons of the faces' cut bonds. The insulator was first melted and quenched between the faces by the learned potential PET-MAD. It was melted again by Langevin dynamics in r²SCAN (420 eV, Γ point, steps of 3 fs, every mass set to 25 u), for 3.6 ps at 4500 K, and cooled over 8.1 ps. The channel was held as the potential had left it, and its outer three planes were freed below 1100 K. Then r²SCAN relaxed it for up to about eight steps at one k-point, with the channel's inner planes held, and lined up the two sides by the potentials at their atoms. The insulator's edges are medians over 6 cells of the glass alone, which PET-MAD quenched and r²SCAN relaxed. They are from PBE0 with 1/ε∞ of exact exchange, in one snapshot of PET-MAD's zero-point and 300 K vibrations. The channel's edges are HSE06's at r²SCAN's lattice, with the valence edge raised as spin–orbit coupling raises r²SCAN's. The code is our DFT code, but for the channel's lattice and spin–orbit shift and the glass's ε∞, which are VASP's. The optical permittivity is from r²SCAN in VASP.", "check_against_measurements": {"summary": "This method failed its check, on eight pairs whose measured values were already known, all by internal photoemission in one group. The insulator's conduction edge over the channel's valence edge was 0.46 eV off about its mean miss (root mean square), where 0.35 was asked. The same stacks gave about 0.6 without the DFT melt, and one value for every pair would give 0.22. The edge lay 0.4 eV too low on silicon, on average, with ZrO₂'s 0.9 eV too low, and 0.4 eV too high on Ge and GaAs. Barriers for holes weren't scored. The channel's gap, which the barrier for electrons subtracts, is unchecked, as are the density, the permittivity and the bonds.", "properties": {}}, "caveats": ["The channel's faces keep much of the shape that the potential gave them. In trials, about three quarters of silicon's bonds to the insulator outlasted the DFT melt, and a third of Ge's and GaAs's. A silica-rich glass may melt only in part, as half or more of a silica layer's bonds outlasted it too.", "A stack has a gap if r²SCAN gives it over 0.3 eV at its one k-point. The others are averaged in, and the mean is unsound if they are the majority.", "By our own rule, a cell is partly crystallised if its cations' strongest Bragg peak is over half a perfect crystal's. Glassy ones have 0.15 to 0.4 of it, and some lie between.", "The hybrid's gaps of these glasses can miss those of real films by about 2 eV either way. Silica's is 9.9 eV against a measured 8.9 (Afanas'ev and Stesmans, 2000)."], "percent_of_stacks_with_a_gap": 100.0, "channel_gap_ev": 1.231, "values": {"electron_barrier_ev": 2.107, "hole_barrier_ev": 2.893, "insulator_gap_ev": 6.232, "density_g_cm3": 8.912, "optical_permittivity": 4.128}, "standard_errors_of_sampling": {"electron_barrier_ev": 0.205, "hole_barrier_ev": 0.216, "insulator_gap_ev": 0.142, "density_g_cm3": 0.178, "optical_permittivity": 0.071}, "standard_deviation_between_stacks_ev": 0.393, "with_the_glass_edges_from": {"r2scan": {"electron_barrier_ev": 1.453, "hole_barrier_ev": 1.968}, "hse06": {"electron_barrier_ev": 1.857, "hole_barrier_ev": 2.672}, "dielectric_dependent_pbe0_at_rest": {"electron_barrier_ev": 2.213, "hole_barrier_ev": 2.982}}, "partly_crystallised_but_counted_with_the_rest": {"stacks": "0 of 4", "cells_of_the_glass": "0 of 6"}, "without_the_dft_melt": {"electron_barrier_ev": 2.353, "hole_barrier_ev": 2.649}, "definitions": "The barrier for holes is the channel's valence edge less the insulator's, and that for electrons is the insulator's conduction edge less the channel's. By our own rule, the glass's valence edge passes over one filled level for every 20 anions, which in oxides usually puts it 0.2 to 0.7 eV under the highest, and with nitrogen can put it further. Its conduction edge passes over up to as many empty levels that are spread over fewer than ten atoms.", "run_times": ["r²SCAN and HSE06 on the channel's crystal in our DFT code (8 atoms): 46 s on 16 vCPUs (Intel Xeon).", "melt, quench and vibrations of the glass with PET-MAD, 6 runs (99 atoms): 858 to 1,550 s each on 4 vCPUs (AMD EPYC, Intel Xeon).", "r²SCAN relaxation of the glass in our DFT code, 6 runs (99 atoms): 121 to 575 s each on 16 vCPUs (AMD EPYC, Intel Xeon).", "levels of the glass in our DFT code, once with HSE06 and twice with dielectric-dependent PBE0, 6 runs (99 atoms): 457 to 883 s each on 16 vCPUs (AMD EPYC, Intel Xeon).", "melt and quench of the insulator on the channel with PET-MAD, 4 runs (226 atoms): 659 to 1,339 s each on 16 vCPUs (AMD EPYC, Intel Xeon).", "r²SCAN dynamics of the stack in our DFT code, 156 runs (226 atoms): 999 to 6,474 s each on 16 vCPUs (AMD EPYC, Intel Xeon).", "r²SCAN relaxation of the stack in our DFT code, 8 runs (226 atoms): 208 to 489 s each on 16 vCPUs (AMD EPYC, Intel Xeon)."]}